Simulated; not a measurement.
{"formula": "Mg2RuIrSn4", "space_group": "Amm2", "property": "relaxed structure and formation energy", "method": {"name": "r²SCAN", "program": "dft", "known_error": "On alloys and other crystals with few anions or none in our tests, it missed measured formation enthalpies by 0.05 eV per atom and volumes by 1.5% on average. Its competing phases and elements may have used any of our builds. Put on one zero, their energies agreed within 0.13 meV per atom in nine of ten, but about one magnetic run in fifty ended in another state."}, "notes": ["A learned potential took the relaxation's first steps, and DFT finished it. No distortion of lower symmetry was looked for, except any that an order of spins or orbitals brings, so the crystal may be unstable against one.", "The values with spin–orbit coupling rest on a further run, with no atom moved. All the others leave it out.", "The hull is built from a list of measured and predicted phases of these elements, in the same method. Most of those were relaxed by a learned potential and then loosely by DFT, which in a few left the potential's cell as it was.", "In our tests the cohesive energies of 22 transition metals missed by 0.4 eV per atom on average, and a compound carries its elements' errors in proportion.", "The states at the Fermi level are averaged over about 0.1 eV.", "A label such as Mg1 counts that element's sites, in the structure's order.", "Our list of phases has no other structure of this formula, so none was compared.", "r²SCAN puts grey tin, the reference for Sn, about 0.1 eV per atom too far below white tin, the metal (against the real difference in Mehl et al., arXiv:2010.07168). So a metal's formation energy can be about 0.1 eV too high for each Sn atom, as our fit to measured intermetallics also finds, with a wide scatter. That changes its energy above the hull only where elemental Sn is a competing phase."], "values": {"formation_energy_eV_per_atom": -0.267, "energy_above_hull_meV_per_atom": 31, "cohesive_energy_eV_per_atom": 4.0, "band_gap_eV": 0.0, "states_at_fermi_level_per_eV_per_atom": 0.33, "unenhanced_sommerfeld_coefficient_mJ_per_K2_per_mol_of_atoms": 0.78, "density_g_per_cm3": 8.32, "volume_Å3_per_atom": 20.37, "magnetic_order": "none", "formation_energy_with_spin_orbit_eV_per_atom": -0.262, "band_gap_with_spin_orbit_eV": 0.0, "states_at_fermi_level_with_spin_orbit_per_eV_per_atom": 0.33, "dimensions_of_bonding": 3, "is_polar": true, "nearest_neighbours_Å": {"Ir–Sn": 2.72, "Ru–Sn": 2.72, "Mg–Ru": 2.8, "Mg–Ir": 2.81}, "neighbours": {"Mg1": "3 Ru (1 at 2.80 and 2 at 2.94 Å) and 10 Sn (4 at 3.24, 4 at 3.32 and 2 at 3.33 Å)", "Mg2": "3 Ir (1 at 2.81 and 2 at 2.93 Å) and 10 Sn (4 at 3.25, 2 at 3.30 and 4 at 3.36 Å)", "Ru": "6 Sn (4 at 2.72 and 2 at 2.76 Å) and 3 Mg (1 at 2.80 and 2 at 2.94 Å)", "Ir": "6 Sn (4 at 2.72 and 2 at 2.79 Å) and 3 Mg (1 at 2.81 and 2 at 2.93 Å)", "Sn1": "2 Ru at 2.72 Å, 1 Ir at 2.79 Å, 4 Sn (1 at 2.93, 2 at 3.01 and 1 at 3.29 Å) and 5 Mg (2 at 3.25, 2 at 3.32 and 1 at 3.33 Å)", "Sn2": "2 Ir at 2.72 Å, 1 Ru at 2.76 Å, 4 Sn (1 at 2.93, 2 at 3.01 and 1 at 3.35 Å) and 5 Mg (2 at 3.24, 1 at 3.30 and 2 at 3.36 Å)"}, "lowest_mixture_of_other_formulas": [{"formula": "Mg2IrSn", "space_group": "P6_3/mmc", "share_of_atoms": 0.375, "formation_energy_eV_per_atom": -0.452, "structure_is_from": "OQMD"}, {"formula": "Ru3Sn7", "space_group": "Im-3m", "share_of_atoms": 0.312, "formation_energy_eV_per_atom": -0.166, "structure_is_from": "the Materials Project"}, {"formula": "MgRuSn4", "space_group": "I4/mcm", "share_of_atoms": 0.188, "formation_energy_eV_per_atom": -0.175, "structure_is_from": "the Materials Project"}, {"formula": "MgIrSn2", "space_group": "Cmcm", "share_of_atoms": 0.125, "formation_energy_eV_per_atom": -0.346, "structure_is_by_analogy": true}], "energy_above_that_mixture_meV_per_atom": 31}, "structure": {"cell": {"a": 8.154, "b": 4.051, "c": 9.87}, "sites": [["Mg", "2a", 0, 0, 0], ["Mg", "2b", 0.5, 0, 0.1322], ["Ru", "2a", 0, 0, 0.2835], ["Ir", "2b", 0.5, 0, 0.8472], ["Sn", "4c", 0.202, 0, 0.7073], ["Sn", "4c", 0.2946, 0, 0.4202]], "relaxed_in": "r²SCAN", "before_relaxation": {"source": "a calculated one from the Open Quantum Materials Database", "space_group": "Amm2", "cell": {"a": 8.231, "b": 4.068, "c": 9.939}, "sites": [["Mg", "2a", 0, 0, 0], ["Mg", "2b", 0.5, 0, 0.1339], ["Ru", "2a", 0, 0, 0.2852], ["Ir", "2b", 0.5, 0, 0.8483], ["Sn", "4c", 0.2016, 0, 0.7082], ["Sn", "4c", 0.2946, 0, 0.4228]]}}, "notes_on_the_results": {"notes": ["The formation energy is relative to hcp Mg, hcp Ru, fcc Ir and grey Sn.", "No lower state came from starting with parallel or opposed spins."]}, "run_times": {"relaxation_and_ground_state": ["The learned potential PET-MAD, first guess at the structure, which DFT may not use (8 atoms): 17 s on 4 vCPUs (AMD EPYC).", "r²SCAN single point, 7 runs (8 atoms): from 11 s (240 k-points, light settings) to 32 s (576 k-points) on 4 vCPUs (AMD EPYC), summing to 2.2 min.", "r²SCAN single point, 4 runs (16 atoms, spin-polarised, light settings): from 19 s (120 k-points) to 30 s (150 k-points) on 16 vCPUs (AMD EPYC), summing to 95 s.", "r²SCAN relaxation (8 atoms, 240 k-points, 7 steps): 17 s on 16 vCPUs (AMD EPYC).", "r²SCAN single point with band energies (8 atoms, 320 k-points, bands at 238 k-points): 18 s on 16 vCPUs (AMD EPYC).", "r²SCAN single point with density of states (8 atoms, 108 k-points, 864-point k-mesh for the density of states): 22 s on 4 vCPUs (AMD EPYC).", "r²SCAN+SOC single point with density of states (8 atoms, 108 k-points, 864-point k-mesh for the density of states): 34 s on 16 vCPUs (AMD EPYC).", "Together these used 55 vCPU-minutes."]}}